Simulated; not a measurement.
{"formula": "YCrTeO6", "space_group": "P-31c", "property": "Bader charges", "method": {"name": "r²SCAN+U (U = 1 eV on Cr), with Bader's analysis of the density", "program": "our DFT code", "known_error": "In our tests on over 100 crystals, our DFT code's and VASP's mean charges of an element differed by 0.01 e in the median, and by about 0.3 e at most, in perchlorates, where our DFT code's match a calculation with all the electrons."}, "notes": ["A Bader charge is not an oxidation state: in a salt it's usually smaller, and in an alloy it also counts how the atoms share the space.", "Our own script averages the atoms' charges, and gives any maximum of the density on a bond between two like atoms of a non-metal or metalloid to those atoms.", "The values leave out spin–orbit coupling.", "The remaining notes are on the crystal's structure and ground state.", "In our tests on oxides, the gap in r²SCAN with a U missed measured ones by 0.5 eV on average, and was about as often too wide as too narrow.", "r²SCAN+U can choose the wrong magnetic order, or give one to a crystal that really has none."], "caution": "The crystal's structure or ground state is in some doubt; see the notes after the results.", "structure": {"cell": {"a": 5.121, "c": 9.728}, "sites": [["Y", "2b", 0, 0, 0], ["Cr", "2c", "1/3", "2/3", 0.25], ["Te", "2d", "2/3", "1/3", 0.25], ["O", "12i", 0.009, 0.3655, 0.6403]], "relaxed_in": "r²SCAN+U (U = 1 eV on Cr)", "starting_structure": "a calculated one from the Materials Project"}, "values": {"mean_charges_e": {"Y": 2.36, "Cr": 1.89, "Te": 3.44, "O": -1.28}, "mean_basin_volumes_Å3": {"Y": 12.8, "Cr": 7.7, "Te": 8.4, "O": 13.6}}, "ground_state": {"method": "r²SCAN+U", "program": "our DFT code", "energy_above_hull_meV_per_atom": 0, "magnetic_order": "antiferromagnetic"}, "notes_on_the_results": {"notes": ["The remaining notes are on the crystal's structure and ground state.", "Learned potentials relaxed some other structures of this formula and put them higher, and DFT didn't calculate them, so one may still be lower."]}, "run_times": {"this_property": ["Our DFT code, r²SCAN+U single point with Bader charges (36 atoms, 128 k-points, spin-polarised): 54 s on 16 vCPUs (AMD EPYC)."]}}